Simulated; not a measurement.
{"formula": "Na3Ag5Br8", "space_group": "R-3m", "property": "spin–orbit splittings at the band edges", "method": {"name": "r²SCAN with spin–orbit coupling", "program": "dft", "known_error": "In our tests on 11 semiconductors with no atom heavier than tellurium, r²SCAN's split-off energies were typically 5% under the measured ones (in Carrier and Wei, arXiv:cond-mat/0403409), while its gaps are usually too narrow, and its spin splittings have had only one test against measurement (Sakano et al., arXiv:1205.3005)."}, "notes": ["The bands, and so the gap, were made self-consistent with spin–orbit coupling, with no atom moved.", "The crystal has an inversion, which with time reversal keeps every level twofold, so no band's spins are split.", "The remaining notes are on the crystal's structure and ground state.", "r²SCAN+rVV10 puts Cu's and Ag's filled d levels too high, so such a compound's gap is typically 1 to 2 eV too narrow, and can close."], "values": {"r²SCAN_gap_without_the_coupling_eV": 1.77, "r²SCAN_gap_with_the_coupling_eV": 1.75, "valence_top_at": "Γ", "conduction_bottom_at": "Γ", "valence_spin_splitting_meV": 0, "valence_spin_splitting_coefficient_α_eV_Å": 0, "conduction_spin_splitting_meV": 0, "conduction_spin_splitting_coefficient_α_eV_Å": 0}, "structure": {"cell": {"a": 8.222, "c": 19.924}, "sites": [["Na", "9d", 0.5, 0, 0.5], ["Ag", "3a", 0, 0, 0], ["Ag", "3b", 0, 0, 0.5], ["Ag", "9e", 0.5, 0, 0], ["Br", "6c", 0, 0, 0.2517], ["Br", "18h", 0.1652, 0.8348, 0.5849]], "relaxed_in": "r²SCAN+rVV10", "starting_structure": "a calculated one from the Alexandria database"}, "ground_state": {"method": "r²SCAN+rVV10", "program": "dft", "energy_above_hull_meV_per_atom": 13, "magnetic_order": "none"}, "notes_on_the_results": {"notes": ["Without the coupling, neither edge is a threefold level that lies clear of the other bands, so no split-off energy is given."]}, "run_times": {"this_property": ["r²SCAN single point, 2 runs (16 atoms): 4 s (3×3×3 k-mesh) and 10 s (5×5×5 k-mesh) on 4 vCPUs (AMD EPYC).", "r²SCAN single point with band energies (16 atoms, 3×3×3 k-mesh, bands at 35 k-points): 7 s on 16 vCPUs (Intel Xeon).", "r²SCAN single point with band energies (16 atoms, 3×3×3 k-mesh, bands at 3 k-points): 6 s on 4 vCPUs (AMD EPYC).", "r²SCAN+SOC single point with band energies (16 atoms, 3×3×3 k-mesh, with a search for the band edges over many further k-points): 20 s on 16 vCPUs (Intel Xeon).", "Together these used 8.5 vCPU-minutes."]}}